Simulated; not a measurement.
{"formula": "La2SiO5", "space_group": "P2_1/c", "property": "vacancy", "of": {"defect": "Si vacancy", "charge": 0}, "method": {"name": "r²SCAN supercell, relaxed in a fixed cell", "program": "dft", "known_error": "In 25 pure metals the vacancy's energy was 0.3 eV from the measured one on average and up to 1.1 eV off, and five vacancies other than O's in compounds with a gap were 0.2 to 1.1 eV too low; no alloy or metallic compound was checked, and of magnetic compounds only two oxides, whose O vacancies were 0.3 and 0.9 eV too high."}, "notes": ["Only the neutral defect was calculated, though in a crystal with a gap a charged one may cost less.", "The remaining notes are on the crystal's structure and ground state.", "A crystal with this formula and space group has been made, but this one began from another, predicted structure, and needn't have the same arrangement of atoms.", "The gap in r²SCAN is typically 20 to 30% too narrow, by our tests."], "values": {"formation_energy_with_its_atom_put_in_its_element_eV": null, "element_as": null, "change_of_net_moment_muB": null}, "structure": {"cell": {"a": 4.28, "b": 10.501, "c": 10.494, "beta": 90.72}, "sites": [["La", "4e", 0.2398, 0.0626, 0.139], ["La", "4e", 0.2447, 0.7081, 0.0787], ["Si", "4e", 0.3325, 0.1359, 0.7004], ["O", "4e", 0.2322, 0.2476, 0.2987], ["O", "4e", 0.2336, 0.5137, 0.2216], ["O", "4e", 0.2471, 0.5973, 0.4821], ["O", "4e", 0.2617, 0.1863, 0.5557], ["O", "4e", 0.2928, 0.6339, 0.7675]], "relaxed_in": "r²SCAN", "starting_structure": "a calculated one from the Alexandria database"}, "ground_state": {"method": "r²SCAN", "program": "dft", "energy_above_hull_meV_per_atom": 66, "magnetic_order": "none"}, "notes_on_the_results": {"notes": ["Its energy isn't settled. Of the 59 atoms over 5.1 Å away, it moves 2 by more than the 0.5 Å that is allowed. The largest such move is O's 0.67 Å, so the supercell may be too small for it, or the crystal unstable. In a supercell of 96 atoms that repeats every 10.5 Å, the calculation gave 11.14 eV for the vacancy, against Si (space group Fd-3m). The vacancy is set against the supercell relaxed without it, which lies 0.02 eV under the undistorted crystal. A lone vacancy's energy in this crystal may be very different, so nothing here counts as a value. A learned potential (PET-OMat) gave DFT its first guess. Ten further starting structures for DFT had a new bond or two between the vacancy's anions, or one anion moved into the empty site. Those gave no clearly lower form.", "The remaining notes are on the crystal's structure and ground state.", "The crystal lies 66 meV per atom above another structure of this formula, one from the Materials Project in space group P2_1/c too but with its atoms arranged differently."]}, "run_times": {"this_property": ["The learned potential PET-OMat, relaxations of a supercell with a vacancy (95 atoms, 1 defect position): 3.1 min on 16 vCPUs (AMD EPYC).", "r²SCAN relaxation in a fixed cell, 13 runs (6 k-points): from 30 s (96 atoms, 8 steps) to 2.8 min (95 atoms, 15 steps) on 16 vCPUs, summing to 23 min.", "r²SCAN single point, 28 runs: from 23 s to 98 s (both of those: 95 atoms, 6 k-points, spin-polarised) on 16 vCPUs, summing to 25 min.", "r²SCAN single point (32 atoms, 18 k-points): 38 s on 4 vCPUs (Intel Xeon).", "Together these used 14 vCPU-hours.", "Its runs, timed or not, include those on the perfect crystal, but not any shared ones behind its element's energy."]}}